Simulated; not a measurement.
{"formula": "Sr2Ni2AsP", "space_group": "P-6m2", "property": "plasma frequency and Fermi velocity", "method": {"name": "r²SCAN", "program": "The DFT code and BoltzTraP2 26.3.1", "known_error": "In our tests on 28 metals, its plasma frequencies missed the measured ones by 13% in the median and were mostly too high, most of all in the magnets Fe and FeSn, at 1.7 and 2.6 times the measured."}, "notes": ["BoltzTraP2 interpolated the bands from 336 irreducible k-points. The sums over the Fermi surface are at 300 K, without spin–orbit coupling. The plasma frequency is Drude's, unscreened. All electrons are taken to have one mean free path λ, which isn't calculated. Correlations that make electrons heavier are left out.", "These are the figures of the magnetic order that is given, and can change much with that order."], "caution": "The crystal's structure or ground state is in some doubt; see the notes after the results.", "structure": {"cell": {"a": 3.982, "c": 9.049}, "sites": [["Sr", "2g", 0, 0, 0.2429], ["Ni", "1c", "1/3", "2/3", 0], ["Ni", "1f", "2/3", "1/3", 0.5], ["As", "1d", "1/3", "2/3", 0.5], ["P", "1e", "2/3", "1/3", 0]], "relaxed_in": "r²SCAN", "starting_structure": "a calculated one from the Open Quantum Materials Database"}, "values": {"plasma_frequency_eV": 4.25, "rms_fermi_velocity_1e5_m_per_s": 4.53, "resistivity_times_mean_free_path_1e-16_ohm_m2": 15.0, "lowest_plasma_frequency_eV": 0.64, "highest_plasma_frequency_eV": 5.18, "resistivity_times_mean_free_path_along_best_axis_1e-16_ohm_m2": 10.3, "resistivity_times_mean_free_path_along_worst_axis_1e-16_ohm_m2": 222, "spin_polarisation_of_current_percent": -5}, "ground_state": {"method": "r²SCAN", "program": "dft", "energy_above_hull_meV_per_atom": 68, "magnetic_order": "ferromagnetic", "kind_of_order_is_decided_in_this_method": false}, "notes_on_the_results": {"notes": ["The plasma frequency is 5.18 eV in the ab plane and 0.64 along c, with a root mean square of 4.25.", "The resistivity times λ is 10.3 × 10⁻¹⁶ Ω m² in the ab plane and 222 along c, with a harmonic mean of 15.0.", "The mean plasma frequency is 2.92 eV for the majority spin and 3.08 eV for the minority spin, which add in squares. In these sums the two spins have 0.29 and 0.41 states per eV and atom, with root-mean-square velocities of 4.84 and 4.30 × 10⁵ m/s. With one relaxation time, the current's spin polarisation is 5%, in favour of the minority spin.", "The remaining notes are on the crystal's structure and ground state.", "The magnetic order is undecided, since the lowest states are too close to rank with confidence. DFT often gives a metal weak moments that the real one lacks, so this one's may not be real."]}, "run_times": {"this_property": ["r²SCAN single point with band energies (6 atoms, 882 k-points, bands at 57 k-points, spin-polarised): 40 s on 4 vCPUs (AMD EPYC).", "r²SCAN single point with band energies, 4 runs (6 atoms, 882 k-points, spin-polarised): from 20 s (bands at 165 k-points) to 27 s (bands at 336 k-points) on 16 vCPUs (AMD EPYC), summing to 96 s.", "BoltzTraP2, band interpolation and Boltzmann transport, 3 runs (6 atoms, 8 bands): from 8 s (57 irreducible k-points) to 9 s (336 irreducible k-points) on 4 vCPUs (AMD EPYC), summing to 26 s.", "Together these used 30 vCPU-minutes."]}}